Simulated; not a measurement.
{"formula": "RbBe2MoF8", "space_group": "R-3", "property": "magnetocrystalline anisotropy and orbital moments", "method": {"name": "r²SCAN with spin–orbit coupling, in the projected form, by second variation", "program": "dft", "known_error": "On insulators with first-row d³ or high-spin d⁵ ions in our tests, it missed the measured anisotropy by up to 0.35 meV per magnetic atom. On eight of those in the DFT code, second variation missed by up to 0.13 meV, which was half of that crystal's measured value, and gave the wrong sign for one with a tiny anisotropy. r²SCAN has no unique form for spins that can tilt. On 60 random magnets with small cells, in the DFT code but with older PAW data and coarser k-meshes, the spin–orbit part in its multicollinear form, which we trust less, differed from the projected form's by a median of 21%, and had the other sign for 6. In the projected form, second variation came within 10% of self-consistent runs for 56 of the 58 of those that had both."}, "notes": ["These values belong to the calculated collinear order, which may well not be the real one, and another order would have others.", "With 4d and 5d ions we have set three insulators against measurements, whose sizes are uncertain by a factor of two or three. For SrRu₂O₆ and NaOsO₃ r²SCAN gave the measured easy axis, but a smaller size, by up to about five times, or fifteen with canting left out. For (NH₄)₂ReF₆, with rubidium standing in for its ammonium, it gave about twice the size that a powder's susceptibility suggests, and the other sign.", "The anisotropy is for 0 K, and includes the dipolar energy. We haven't tested the orbital moments against measurements.", "The remaining notes are on the crystal's structure and ground state.", "The gap in r²SCAN+U may be too narrow, but a U on Mo or W can also open a gap in a crystal that is really a metal.", "r²SCAN+U can choose the wrong magnetic order, or give one to a crystal that really has none."], "caution": "Some of these results are doubtful; see the notes after them.", "values": {"anisotropy_constant_MJ_per_m3": -0.33, "anisotropy_energy_meV_per_magnetic_atom": -0.34, "easy_plane_at_right_angles_to": "c", "direction_is_clear_of_the_known_error": false, "field_that_turns_it_out_of_the_plane_T": 4.0, "spin_magnetisation_T": 0.21, "orbital_moments_μB": {"spins along c": {"Mo": -0.069}, "spins along a": {"Mo": -0.074}}}, "structure": {"cell": {"a": 4.874, "c": 24.562}, "sites": [["Rb", "3a", 0, 0, 0], ["Be", "6c", 0, 0, 0.2411], ["Mo", "3b", 0, 0, 0.5], ["F", "6c", 0, 0, 0.3013], ["F", "18f", 0.0169, 0.308, 0.2172]], "relaxed_in": "r²SCAN+U (U = 2.7 eV on Mo)", "starting_structure": "a calculated one from the Alexandria database"}, "ground_state": {"method": "r²SCAN+U", "program": "dft", "energy_above_hull_meV_per_atom": 5, "magnetic_order": "ferromagnetic", "kind_of_order_is_decided_in_this_method": false}, "notes_on_the_results": {"notes": ["Spin–orbit coupling is added to the collinear state by second variation. In r²SCAN the spin moments within atomic spheres are Mo 1.76 μB. This calculation leaves out the U, so its moments and gap differ from the ground state's. Without spin–orbit coupling, and on a rough k-mesh, the gap is about 3.2 eV.", "The spins come out lying in the plane at right angles to c. Along c they cost 0.345 meV per magnetic atom more, so K = −0.328 MJ/m³. In our tests on insulators semilocal functionals have missed by as much as this K, so which direction is easiest is in some doubt.", "In meV per magnetic atom, the energy along a less that along c is made of −0.329 from spin–orbit coupling in second variation and −0.016 from the dipolar fields between the atoms (without a sample's shape). Half the change in each element's spin–orbit energy is Rb +0.000, Be +0.000, Mo −0.333, F +0.001. That splits what two elements cause together equally between them, and would add up to the first part if second order were exact.", "Orbital moments are means over a site's atoms, projected on orthogonalised (Löwdin) atomic orbitals, in second variation, and positive where parallel to the atom's spin.", "As a magnet it has no easy axis, and so no magnetic hardness.", "The dipolar part is summed over the spin density of the run without spin–orbit coupling. It leaves out each atom's field on itself, taking an atom to be all the points that lie nearest to it. With touching spheres as the atoms, it would be −0.019 meV per magnetic atom, in place of −0.016.", "In its projected form, r²SCAN sees the spin density only along the direction that is being tested, so a tilt of the spins away from that direction has no exchange field.", "The finest k-mesh has 512 points, with a smearing of 0.05 eV. The directions are compared by their free energies at that smearing. The PAW data and the cutoff, of 627 eV, are the defaults of the DFT code.", "The remaining notes are on the crystal's structure and ground state.", "The magnetic order is undecided, since the lowest states are too close to rank with confidence."]}, "run_times": {"this_property": ["r²SCAN single point (12 atoms, 64 k-points, spin-polarised): 21 s on 4 vCPUs (Intel Xeon).", "NumPy and SciPy, dipolar sum over the spin density: 14 s on 4 vCPUs (Intel Xeon).", "r²SCAN single point with force-theorem magnetic anisotropy, continued from the converged state, 2 runs (12 atoms, 64 k-points, spin-polarised): 51 s and 2.3 min (512-point k-mesh for the non-self-consistent bands) on 4 vCPUs (Intel Xeon).", "Together these used 15 vCPU-minutes."]}}